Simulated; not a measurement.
{"formula": "CaVSb2O8", "space_group": "Cmmm", "property": "dielectric response", "method": {"name": "r²SCAN+U (U = 1 eV on V) finite displacements for the vibrations and the Born charges, by forces and Berry phases, and HSE06 perturbation theory for the electronic permittivity, at 0 K, in its magnetic order", "program": "dft", "known_error": "In our tests of this method on magnetic insulators in which HSE06 gave a value, most of them with a U, the electronic permittivity was typically 5% from the measured one (12 crystals, whose mean errors reached 10%), and the static one typically 7% (15, many measured at room temperature, whose mean errors reached 21%)."}, "notes": ["Perturbation theory here doesn't take r²SCAN with spin, so the electronic permittivity is HSE06's, on the same structure.", "The indices and the reflectance, at normal incidence, hold well below the gap and above the vibrations, and the polarisability is by Clausius and Mossotti's relation. A single permittivity is a mean over directions, and the single index and the reflectance follow from the mean electronic permittivity. The principal indices are listed lowest first, and the birefringence is their spread.", "Tensors have x along a and y in the plane of a and b, and a Born tensor is that of the atom at its site's listed position, with a row for each direction of the field. An element's sites are numbered in the structure's order.", "The listed frequencies are harmonic, at Γ and transverse, with each degenerate set given once. Stability away from Γ wasn't calculated.", "The values leave out spin–orbit coupling.", "The remaining notes are on the crystal's structure and ground state.", "r²SCAN+U can choose the wrong magnetic order, or give one to a crystal that really has none.", "A U can give moments to a compound with one d electron that really has none, as it does the metal SrVO₃, and VO₂, whose ions really pair."], "caution": "Some of these results are doubtful; see the notes after them.", "values": {"static_permittivity": 21.9, "electronic_permittivity": 4.4, "ionic_permittivity": 17.5, "refractive_index": 2.1, "principal_refractive_indices": [1.973, 2.135, 2.179], "birefringence": 0.206, "reflectance_below_the_gap": 0.126, "electronic_polarisability_Å3_per_formula_unit": 18.0, "static_permittivity_tensor": [[20.9, 0, 0], [0, 28.6, 0], [0, 0, 16.2]], "electronic_permittivity_tensor": [[4.75, 0, 0], [0, 3.89, 0], [0, 0, 4.56]], "born_charges_e": [{"site": "Ca", "mean": 2.54, "tensor": [[1.89, 0, 0], [0, 2.59, 0], [0, 0, 3.13]]}, {"site": "V", "mean": 5.57, "tensor": [[6.21, 0, 0], [0, 5.16, 0], [0, 0, 5.34]]}, {"site": "Sb", "mean": 5.27, "tensor": [[6.11, 0, 0], [0, 4.01, 0], [0, 0, 5.69]]}, {"site": "O1", "mean": -2.15, "tensor": [[-1.45, 0, 0], [0, -2.02, 0], [0, 0, -2.98]]}, {"site": "O2", "mean": -2.16, "tensor": [[-1.4, 0, 0], [0, -3.4, 0], [0, 0, -1.69]]}, {"site": "O3", "mean": -2.5, "tensor": [[-3.65, 0, 1.41], [0, -1.23, 0], [0.98, 0, -2.63]]}], "infrared_active_frequencies_cm-1": [153, 154, 181, 222, 264, 301, 331, 334, 400, 406, 479, 500, 504, 566, 572, 633, 693], "permittivity_that_each_adds": [1.91, 6.01, 0.04, 1.69, 1.41, 0.0, 2.11, 0.92, 1.39, 0.04, 0.19, 0.21, 0.3, 0.02, 0.34, 0.91, 0.03], "other_optical_frequencies_cm-1": [105, 137, 138, 234, 245, 258, 259, 334, 414, 441, 512, 546, 556, 589, 732, 783], "highest_polar_longitudinal_frequency_cm-1": 858}, "structure": {"cell": {"a": 6.561, "b": 6.913, "c": 6.27}, "sites": [["Ca", "2a", 0, 0, 0], ["V", "2d", 0, 0, 0.5], ["Sb", "4l", 0, 0.5, 0.2551], ["O", "4i", 0, 0.3234, 0], ["O", "4j", 0, 0.3031, 0.5], ["O", "8o", 0.2036, 0, 0.2857]], "relaxed_in": "r²SCAN+U (U = 1 eV on V)", "starting_structure": "a calculated one from the Alexandria database"}, "ground_state": {"method": "r²SCAN+U", "program": "dft", "energy_above_hull_meV_per_atom": 122, "magnetic_order": "antiferromagnetic"}, "notes_on_the_results": {"notes": ["Of the 17.5 that the ions add to the mean permittivity, 6.01 comes from the vibration at 154 cm⁻¹ (kinetic energy 79% V and 16% O), 2.11 from that at 331 cm⁻¹ (56% O and 40% V) and 1.91 from that at 153 cm⁻¹ (56% Ca and 42% O). The polar vibrations' mean frequency, weighted by what each adds and taken over inverse squares, is 201 cm⁻¹.", "The lowest optical vibration's kinetic energy is 100% O, and the highest one's 100% O.", "Where the gap without exact exchange is narrow or closed, as it is here, HSE06's electronic permittivity can be far off.", "The structure's symmetry forbids piezoelectricity.", "For comparison, the crystal was relaxed again and calculated wholly in PBEsol, with a U of 2.4 eV on V. Its volume there is 0.2% larger. Its gap on the k-mesh is then 0.44 eV. That gives a mean electronic permittivity of 5.36 and a static one of 24.3, with the lowest vibration at 93 cm⁻¹. That relaxation, and any run in PBEsol with phonons or Berry phases, count in this record's times, but not in its values."]}, "run_times": {"this_property": ["r²SCAN+U finite-difference Γ-point phonons with their ground state (24 atoms, 75 k-points, spin-polarised): 9.6 min on 16 vCPUs (Intel Xeon).", "r²SCAN+U single point with Berry-phase polarisation, 18 runs (24 atoms, 6×6×6 k-mesh, spin-polarised): 17 s to 2.8 min each on 16 vCPUs, summing to 21 min.", "HSE06 single point (24 atoms, 32 k-points, spin-polarised): 2.4 min on 16 vCPUs (AMD EPYC).", "HSE06 DFPT permittivity and Born charges with their ground state (24 atoms, 32 k-points, further k-points of its own for the field's response, spin-polarised): 8.5 min on 32 vCPUs (Intel Xeon).", "PBEsol+U single point, 4 runs (24 atoms, spin-polarised): from 12 s (16 k-points, light settings) to 23 s (32 k-points) on 4 vCPUs (Intel Xeon), summing to 69 s.", "PBEsol+U single point (24 atoms, 128 k-points, spin-polarised): 9 s on 16 vCPUs (Intel Xeon).", "PBEsol+U search for the lowest filling of the orbitals, 2 runs (24 atoms, 16 k-points, spin-polarised, light settings): 9 s to 3.7 min each on 4 vCPUs (Intel Xeon).", "PBEsol+U relaxation (24 atoms, 72 k-points, spin-polarised, 5 steps): 23 s on 16 vCPUs (Intel Xeon).", "PBEsol+U single point with band energies, 2 runs (24 atoms, 128 k-points, spin-polarised): 12 s (bands at 15 k-points) and 30 s (bands at 96 k-points) on 16 vCPUs (Intel Xeon).", "PBEsol+U DFPT Γ-point phonons, permittivity and Born charges with their ground state (24 atoms, 128 k-points, further k-points of its own for the field's response, spin-polarised): 9.7 min on 16 vCPUs (Intel Xeon).", "Together these used 17 vCPU-hours."]}}